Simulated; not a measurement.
{"property": "core-level binding energies and their shifts (XPS)", "surface": "bare RuAl(110)", "species": "HF (hydrogen fluoride), after a reaction on the surface. It is split into F (bonded to the surface's Al and Ru) and H (bonded to the surface's Ru). Within the adsorbate 1 F–H bond opened.", "structure_from": "r²SCAN+rVV10 in our DFT code relaxed it, after a search with a learned potential. That search was for the whole adsorbate and met this product on the way, so other products may lie lower, and the barrier to it wasn't calculated. In that functional it lies at -1.82 eV from the clean slab and the free adsorbate.", "series": ["Core levels of the products of the adsorption of the hydrides of C, N, O and F on bare RuAl(110), changing the element", "Core levels of the products of the adsorption of the hydrogen halides on bare RuAl(110), changing the halogen", "Core levels of the products of the adsorption of fluorinating gases on bare RuAl(110), changing the gas", "Core levels of the products of the adsorption of HF on bare silicides and aluminides, changing the compound"], "slab": "The slab was cut from the bulk crystal, with 4 atomic layers. The lowest 2 are held at the bulk's places. Here its cell has 32 Ru, 32 Al, F and H in all, on 1.00 nm², which makes 1.00 of the added species per nm².", "definition": "A binding energy is the energy that takes one electron out of that atom's core shell, with the other electrons relaxed and the nuclei held, as in the main line of an X-ray photoelectron spectrum (XPS). It counts from the Fermi level. For a shift from a gas, the clean face's work function is added. A shift is this line less the other, so that a positive one is a higher binding energy. Its initial-state part is the change in the depth of the shell's Kohn–Sham level without a hole, and its final-state part is the rest, which is negative where the hole is better screened. Satellites, multiplets and vibrations are left out.", "method": "Plane-wave PAW DFT in VASP 6.6.1, in r²SCAN, RPBE and PBEsol, all on that one structure, with a cutoff of 450 eV, real-space projectors, Gaussian smearing of 0.15 eV, a Γ-centred 3×3 mesh, and the Coulomb kernel cut off across the vacuum. The PAW files are Ru, Al_GW, F and H. Each energy is the difference of two self-consistent total energies, with and without the hole (ΔSCF). The hole is spherical and has no spin, and the rest of the core is frozen. The runs have no spin. The electron goes to the Fermi level. Our own classical correction, for a charge and its mirror image with the calculated dipole, takes out the repulsion of the hole's periodic images. Charges are Bader's, from critic2, and count the hole's own. They're only a rough guide to a shift, since a hole makes its atom's basin swell, and the border between two atoms of one element moves easily. So a species' gain of Bader electrons overstates what the hole draws from the slab, most of all where its atom is bonded to the surface. A bond here is a distance within about 0.4 Å of the sum of two covalent radii.", "scale": "The calculation gives only differences, so each functional is made to match one measured line of each element, which no shift depends on: F 1s at 694.31 eV in HF gas (as given by Beach, 1985); Ru 3d5/2 at 280 eV from the Fermi level in ruthenium (as given by the X-Ray Data Booklet); Al 2p3/2 at 72.7 eV from the Fermi level in aluminium (as given by Preobrajenski et al., 2021).", "known_errors": "Our lab check was on faces of metals, clean and with atoms or small molecules. r²SCAN missed 19 measured shifts of the substrate's own top atoms by 0.07 eV on average, or 20% of their mean size (RPBE by 0.06 eV and PBEsol by 0.06 eV), and by 0.1 at most, and had the right sign in 15 of the 15 of 0.2 eV or more. It missed 34 binding energies by 0.20 eV on average, or 0.05% (RPBE by 0.26 eV and PBEsol by 0.27 eV), and by 0.7 at most. In a change of those from one species or surface to another it missed by 0.29 eV, or 23% of the changes' mean size. That met our own marks. It had no case like this one, with such a species on this sort of substrate, so these values' errors may be larger. The scale of Ru and Al is set in a metallic crystal, and carries over to other materials less well. On such scales r²SCAN's binding energies of gases were off from measurements by -0.1 to +0.1 eV for Sn, -1.2 to -0.3 eV for Ti, -1.1 to -0.3 eV for Cr, +0.3 to +0.4 eV for Fe and +0.2 to +0.9 eV for Co (at most 0.3%), and no other element was tested. A distance between such a line and another element's has that error too, and shifts between like compounds should be surer. On the molecules by which we chose the PAW files, r²SCAN's shifts differed on average from those of all-electron PySCF, whose whole core relaxes, by 0.03 eV for F (3%; 8 molecules; 0.01 eV in the final-state part alone), 0.34 eV for Ru (5%; 3 molecules; 0.07 eV in the final-state part alone) and 0.15 eV for Al (6%; 6 molecules; 0.09 eV in the final-state part alone). In tests on Al, Cu or Ru, a line moved by 0.02 eV on average and 0.07 at most with the holes twice as far apart, at the same coverage (6 holes, in PBEsol); by 0.01 eV on average and 0.02 at most with a finer k-mesh (6 holes, in PBEsol); by 0.04 eV on average and 0.14 at most with a cutoff of 600 eV and exact projectors (6 holes, in r²SCAN). At the top of a tall species the holes' distance moved one by 0.11 eV. No thicker slab of a metal was tested. No shift of a surface species from a free molecule was checked against measurements, and such a one also has the error of the face's vacuum level. The lines are for this coverage, and include the field of the species in the other cells. In three PBEsol tests outside metals, a quarter of the coverage moved a line by 0.14 to 0.37 eV, or 14 to 27% of the species' change to the vacuum level. A line also depends on its structure: bonds 0.02 Å shorter moved one molecule's Hf 4f by 0.22 eV.", "substrate": {"about": "Its own lines are of a hole in a supercell of 128 atoms of the bulk crystal, at the slab's calculated lattice. The scales' crystals have lattices of their own, so even a pure metal's line can differ a little from the one that sets its scale.", "binding_energy_eV": {"Ru 3d5/2": {"r²SCAN": 278.67, "RPBE": 278.71, "PBEsol": 278.68}, "Al 2p3/2": {"r²SCAN": 71.62, "RPBE": 71.71, "PBEsol": 71.67}}, "clean_face's_work_function_eV": {"r²SCAN": 4.75, "RPBE": 4.58, "PBEsol": 4.8}, "work_function_with_the_species_in_r²SCAN_eV": 4.89}, "lines": [{"line": "F 1s", "atom": "F1", "which_is": "F, bonded to Al and Ru of the surface", "atoms_like_it_with_itself": 1, "bond_lengths_ang": {"surface Al": [1.76], "surface Ru": [2.42]}, "height_over_the_clean_face's_outermost_heavy_atom_ang": 1.5, "binding_energy_eV": {"r²SCAN": 684.25, "RPBE": 684.19, "PBEsol": 684.3}, "shifts": [{"from": "free HF's F bonded to H", "eV": {"r²SCAN": -5.31, "RPBE": -5.54, "PBEsol": -5.22}, "initial-state_part_in_r²SCAN_eV": 0.01, "final-state_part_in_r²SCAN_eV": -5.32}], "in_r²SCAN": {"bader_charge_without_and_with_the_hole_e": [-0.83, -0.11], "species'_gain_of_bader_electrons_with_the_hole": 0.27, "correction_for_the_hole's_images_already_included_eV": -0.01}}, {"line": "Ru 3d5/2", "atom": "Ru2", "which_is": "surface Ru bonded to 6 Al and 4 Ru, and to F of the species", "atoms_like_it_with_itself": 1, "bond_lengths_ang": {"Al": [2.5, 2.55, 2.58, 2.6, 2.64, 2.72], "Ru": [2.85, 2.95, 2.99, 3.04], "species F": [2.42]}, "height_over_the_clean_face's_outermost_heavy_atom_ang": 0.0, "binding_energy_eV": {"r²SCAN": 278.51, "RPBE": 278.54, "PBEsol": 278.55}, "shifts": [{"from": "the substrate's own line", "eV": {"r²SCAN": -0.16, "RPBE": -0.16, "PBEsol": -0.14}, "initial-state_part_in_r²SCAN_eV": 0.0, "final-state_part_in_r²SCAN_eV": -0.16}], "in_r²SCAN": {"bader_charge_without_and_with_the_hole_e": [-1.48, -1.35], "correction_for_the_hole's_images_already_included_eV": 0.0}}, {"line": "Al 2p3/2", "atom": "Al3", "which_is": "surface Al bonded to 6 Ru and 3 Al, and to F of the species", "atoms_like_it_with_itself": 1, "bond_lengths_ang": {"Ru": [2.54, 2.54, 2.56, 2.56, 2.72, 2.73], "Al": [2.87, 2.96, 2.97], "species F": [1.76]}, "height_over_the_clean_face's_outermost_heavy_atom_ang": 0.0, "binding_energy_eV": {"r²SCAN": 72.63, "RPBE": 72.67, "PBEsol": 72.6}, "shifts": [{"from": "the substrate's own line", "eV": {"r²SCAN": 1.02, "RPBE": 0.96, "PBEsol": 0.93}, "initial-state_part_in_r²SCAN_eV": 0.88, "final-state_part_in_r²SCAN_eV": 0.14}], "in_r²SCAN": {"bader_charge_without_and_with_the_hole_e": [2.1, 0.98], "correction_for_the_hole's_images_already_included_eV": 0.0}}, {"line": "Ru 3d5/2", "atom": "Ru4", "which_is": "surface Ru bonded to H, 6 Al and 4 Ru", "atoms_like_it_with_itself": 2, "bond_lengths_ang": {"H": [1.81], "Al": [2.54, 2.56, 2.58, 2.59, 2.62, 2.62], "Ru": [2.89, 2.96, 3.04, 3.08]}, "height_over_the_clean_face's_outermost_heavy_atom_ang": 0.0, "binding_energy_eV": {"r²SCAN": 278.62, "RPBE": 278.66, "PBEsol": 278.63}, "shifts": [{"from": "the substrate's own line", "eV": {"r²SCAN": -0.04, "RPBE": -0.05, "PBEsol": -0.05}, "initial-state_part_in_r²SCAN_eV": 0.05, "final-state_part_in_r²SCAN_eV": -0.09}], "in_r²SCAN": {"bader_charge_without_and_with_the_hole_e": [-1.62, -1.49], "correction_for_the_hole's_images_already_included_eV": 0.0}}], "agreement_of_the_functionals": {"shifts_whose_sign_they_agree_on": 3, "shifts_whose_sign_they_disagree_on": 0, "other_shifts_within_0.1_eV_of_zero_in_one_or_more": 1, "their_mean_span": "0.11 eV, or 7% of the shifts' mean size"}, "clean_face's_top_atoms'_binding_energies_in_r²SCAN_eV": ["Ru bonded to 6 Al and 4 Ru, 0.0 Å deep: 278.53", "Al bonded to 6 Ru and 4 Al, 0.0 Å deep: 71.71", "Al bonded to 8 Ru and 6 Al, 2.1 Å deep: 71.68", "Ru bonded to 8 Al and 6 Ru, 2.1 Å deep: 278.81"], "structure": {"about": "In Å, with z along the outward normal. The atoms with lines are numbered, and the rest of the species and the slab's nearest atoms follow.", "cell_ang": [[11.907, 0.0, 0.0], [-5.954, 8.42, 0.0], [0.0, 0.0, 18.0]], "atoms": ["F1 0.00 0.00 0.00", "Ru2 1.40 -1.32 -1.46", "Al3 -0.03 1.00 -1.45", "Ru4 1.51 3.03 -1.43", "H -0.03 2.77 -0.51", "Ru -1.45 -1.32 -1.47", "Al 2.92 -3.31 -1.50", "Ru -1.57 3.02 -1.43", "Al -0.03 -1.28 -3.58", "Ru -1.50 0.84 -3.54", "Ru 1.45 0.84 -3.54", "Al 2.98 5.11 -1.49", "Al -0.03 5.10 -1.49", "Al -0.02 -3.47 -1.50", "Al 2.95 2.94 -3.59", "Al 2.93 -1.26 -3.56", "Al -0.03 2.96 -3.55", "Al 2.94 0.83 -1.49", "Ru 4.39 2.94 -1.48", "Ru 1.46 -3.37 -3.58", "Ru 1.46 5.06 -3.57", "Al -2.99 0.82 -1.49", "Ru 4.44 -1.24 -1.48"]}, "run_times": ["the ground state of a slab in VASP, in PBEsol and then RPBE and then r²SCAN (66 atoms): 625 s on 16 vCPUs (AMD EPYC).", "a core hole of a slab in VASP, in PBEsol and then RPBE and then r²SCAN, 4 runs (66 atoms): 768 to 1,023 s each on 16 vCPUs (AMD EPYC)."]}